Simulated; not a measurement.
{"formula": "Sr2Ir3O8", "space_group": "C2/m", "property": "electric field gradients and quadrupole couplings", "method": {"name": "r²SCAN", "program": "dft", "known_error": "These runs use the DFT code's usual PAW data, as the ground state did."}, "notes": ["The gradients are for atoms at rest. Vzz is the tensor's principal value of largest size. A coupling is the size of eQVzz/h, for the isotope's tabulated quadrupole moment Q (Stone, IAEA, INDC(NDS)-0833, 2021). A site's number counts its element's sites in the structure's order.", "Spin–orbit coupling is left out, which can move the gradients at and beside Ir. In our tests it moved some heavy elements' by next to nothing, and Bi's in Bi₂Se₃ by over half.", "The gradient at Ir depends on how its open d shell is filled, which spin–orbit coupling, left out here, can change. In our tests on four salts of Fe with nearly degenerate d orbitals, the splittings were mostly 1.6 to 3 times too large.", "The remaining notes are on the crystal's structure and ground state.", "The magnetic orders were compared without spin–orbit coupling, which is strong on Ir, and can change which is lowest.", "r²SCAN can choose the wrong magnetic order, or give one to a crystal that really has none."], "caution": "Some of these results are doubtful; see the notes after them.", "structure": {"cell": {"a": 11.358, "b": 6.361, "c": 5.391, "beta": 110.76}, "sites": [["Sr", "4i", 0.2801, 0, 0.8325], ["Ir", "2a", 0, 0, 0], ["Ir", "4h", 0, 0.2546, 0.5], ["O", "4i", 0.0918, 0, 0.4088], ["O", "4i", 0.4013, 0, 0.5409], ["O", "8j", 0.097, 0.2189, 0.8868]], "relaxed_in": "r²SCAN", "starting_structure": "a calculated one from the Alexandria database"}, "values": {"sites": {"Sr": {"Vzz_1e21_V_per_m2": -5.06, "asymmetry": 0.49, "isotope": "87Sr", "quadrupole_coupling_size_MHz": 37.3, "highest_NQR_line_MHz": 6.1}, "Ir1": {"Vzz_1e21_V_per_m2": -6.57, "asymmetry": 0.86, "Vzz_axis": "towards a neighbouring O", "isotope": "191Ir", "quadrupole_coupling_size_MHz": 130, "highest_NQR_line_MHz": 72.4}, "Ir2": {"Vzz_1e21_V_per_m2": -12.9, "asymmetry": 0.66, "Vzz_axis": "towards a neighbouring O", "isotope": "191Ir", "quadrupole_coupling_size_MHz": 255, "highest_NQR_line_MHz": 137}, "O1": {"Vzz_1e21_V_per_m2": -6.53, "asymmetry": 0.1, "isotope": "17O", "quadrupole_coupling_size_MHz": 4.04, "highest_NQR_line_MHz": 1.21}, "O2": {"Vzz_1e21_V_per_m2": 7.21, "asymmetry": 0.35, "isotope": "17O", "quadrupole_coupling_size_MHz": 4.46, "highest_NQR_line_MHz": 1.31}, "O3": {"Vzz_1e21_V_per_m2": -6.96, "asymmetry": 0.99, "isotope": "17O", "quadrupole_coupling_size_MHz": 4.31, "highest_NQR_line_MHz": 1.14}}}, "ground_state": {"method": "r²SCAN", "program": "dft", "energy_above_hull_meV_per_atom": 27, "magnetic_order": "antiferromagnetic"}, "notes_on_the_results": {"notes": ["By Löwdin's projections in the DFT code, Ir1's d orbitals hold 7.09 electrons, and dxy + dx²−y² − (dxz + dyz)/2 − dz² is −0.34, with z along the axis of Vzz; Ir2's d orbitals hold 7.04 electrons, and dxy + dx²−y² − (dxz + dyz)/2 − dz² is −0.17, with z along the axis of Vzz. These counts move charge from anions to cations, so they compare only between sites with like neighbours, and to about 0.03 electron. A positive imbalance makes Vzz more positive, but uneven p orbitals, which aren't counted, often outweigh it.", "The gradient at Ir1 and Ir2 is less sure than the known error says.", "The gradients are those of the magnetic state, whose order, uneven filling of the orbitals or slight distortion can give a site a gradient or an asymmetry that the structure's symmetry forbids. Where it makes a site's atoms differ, the largest is given. Vzz runs from −6.96 to +6.71 at O3. An NQR line leaves out the hyperfine field of that order, which would split it.", "Where the asymmetry is near 1, Vzz's sign and axis say little.", "The remaining notes are on the crystal's structure and ground state.", "In its magnetic order, a distortion strains the crystal by up to 0.9% and shifts atoms by up to 0.04 Å, which is averaged out in the structure that is given.", "Without a U, the gap in r²SCAN of a compound with moments on an open d shell can be several times too narrow.", "We don't give the band gap with spin–orbit coupling, which is in doubt."]}, "run_times": {"this_property": ["r²SCAN single point with electric field gradients (26 atoms, 256 k-points, spin-polarised): 45 s on 16 vCPUs (Intel Xeon).", "r²SCAN single point (26 atoms, 256 k-points, spin-polarised): 85 s on 16 vCPUs (AMD EPYC).", "Together these used 35 vCPU-minutes."]}}